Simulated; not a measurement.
{"material": "amorphous SiO₂/largely crystalline HfO₂ with an oxide layer of 75% Y and 25% B", "family": "dipole layers between amorphous silica and largely crystalline hafnia", "design": {"dopant": "Y", "codopant": "B", "share": 25}, "added_cations_1e14_per_cm2": {"B": 1.81, "Y": 5.44}, "method": "Learned potentials made this structure. NEP89 quenched the two films, and PET-MAD relaxed them, and then, with every mass set to 25 u, melted the middle of the stack at 5000 K, held it at 3200 K for 4.5 ps, cooled it to 1400 K in 9 ps and then to 100 K, and relaxed it. r²SCAN at 500 eV (PAW, Γ point, dipole correction) then relaxed it for up to 12 steps, towards 0.12 eV/Å. Atoms tagged 0 stayed where the potentials put them, and those tagged 2 moved as one body. The undoped stacks' and crystalline oxides' values were calculated beforehand in the DFT code, with the same PAW files. A threshold shift is the vacuum step of a blank, which is the same stack with a layer of HfO₂, less this stack's.", "check_against_measurements": "This method missed its check: for six elements, differences between mean shifts were 0.32 V off, where 0.25 was allowed and predicting no change gives 0.44. That supports a large change's direction, and not its size. The other quantities are unchecked. No measured shift was compared for B. Measured with Y alone, in other stacks: −0.14 V for 0.1 nm of its oxide, and −0.22 V for 0.7 nm (Zheng et al., IEEE Transactions on Electron Devices, 2022).", "limits": "There is no silicon channel, gate metal or fixed charge, and the layer was put at the interface by hand. The potentials have no explicit long-range electrostatics. PET-MAD's energies favour large dipoles more than r²SCAN's do, so it probably exaggerates differences between layers. The slab's free faces can set its gap. The melt's height is fixed by an assumed volume for each oxide, which the added thickness mostly repeats.", "note": "This is one small glass. Its step scatters from glass to glass by 0.6 to 1.2 V, depending on the layer, so only the mean of many is a prediction. A state's shares are as the DFT code divides it among the atoms, and another division would give other shares.", "zero_of_the_shifts": "The blank only adds HfO₂ to HfO₂, which should shift nothing, yet its vacuum step lies 0.26 ± 0.05 V from that of the stack with no layer, for an unknown cause. So the zero of these shifts is unsure by about that much, and those from the blank were mostly more negative than the measured ones.", "threshold_shift_of_all_cells_V": {"mean": -0.289, "standard_error": 0.069, "cells": 127, "mean_from_the_stack_with_no_layer": -0.021}, "r2SCAN": {"vacuum_step_hafnia_less_silica_eV": -2.209, "slab_gap_eV": 3.789, "highest_filled_state_shares": {"Si": 0.03, "O": 0.95, "Hf": 0.0, "Y": 0.01, "B": 0.0}, "lowest_empty_state_shares": {"Si": 0.0, "O": 0.39, "Hf": 0.61, "Y": 0.0, "B": 0.0}, "threshold_shift_V": 1.247, "largest_force_left_eV_per_angstrom": 1.712, "dopants": {"B": {"effective_coordination_number": 3.0, "oxygen_bond_angstrom": 1.38, "share_of_its_oxygens_on_Si": 0.0, "share_of_its_oxygens_on_Hf": 0.6}, "Y": {"effective_coordination_number": 4.65, "oxygen_bond_angstrom": 2.229, "share_of_its_oxygens_on_Si": 0.43, "share_of_its_oxygens_on_Hf": 0.38}}, "Si_O_Si_bridges": 43, "oxygens_on_one_Si": 10, "O_O_bonds": 0}, "structure_from_the_learned_potentials": {"cell_angstrom": [10.5, 10.5, 29.0], "elements": "Si O Si O O Si Si O Si O O O O Si O Si O O O O Si O Si O O Si Si Si O O O O Si O O Si O O O Si O O O Si O Si O O O O O O O Si Si O O O O O O O Si Si Si O Si O O Si O O Hf Hf Hf Hf Hf O O O Hf Hf O Hf Hf O O O O O O Hf O O O O O O Hf Hf O Hf O O O O O O Hf O O O Hf O Hf O Hf Hf O O O O O Hf O Hf O O O O O Hf Hf O Hf Hf O O O O O O O O O O O O Y O O Y O O B Y O O Y Y O Y B O", "tags": "11110010100100000000010111100001010100101010001010110011000111111111001122212222211122112112121211111212111212122212112122121212122112212111212211111111111111111111", "positions_angstrom": [[7.048, 4.756, 9.054], [5.541, 2.78, 11.895], [1.052, 0.99, 11.844], [1.022, 9.958, 12.471], [0.617, 8.298, 5.734], [5.634, 7.336, 8.414], [4.741, 3.372, 10.655], [6.863, 6.361, 8.864], [10.338, 9.001, 11.896], [8.092, 10.269, 7.81], [0.619, 5.64, 5.869], [5.058, 8.059, 9.709], [3.835, 1.949, 5.243], [0.667, 4.243, 6.7], [4.625, 6.351, 7.588], [8.202, 0.136, 6.216], [4.425, 3.103, 7.485], [7.179, 9.641, 5.404], [0.771, 4.534, 8.298], [8.822, 2.155, 8.444], [4.677, 1.736, 8.323], [5.664, 4.202, 9.624], [8.435, 2.931, 7.077], [2.528, 8.89, 9.649], [10.025, 5.082, 12.156], [2.894, 5.828, 11.45], [9.318, 2.705, 16.14], [1.352, 7.004, 6.33], [7.817, 1.752, 6.093], [5.42, 7.312, 5.242], [9.778, 3.491, 6.377], [10.481, 9.005, 10.26], [3.579, 0.453, 5.886], [7.423, 1.341, 12.954], [2.006, 3.444, 6.267], [3.814, 8.615, 10.595], [9.753, 10.49, 5.735], [1.272, 7.04, 7.963], [3.778, 7.224, 11.624], [5.799, 8.831, 5.808], [4.2, 9.862, 11.455], [2.869, 7.014, 5.781], [5.987, 9.225, 13.516], [7.788, 0.97, 8.858], [6.238, 1.427, 8.647], [0.658, 9.84, 6.231], [8.179, 4.455, 10.182], [2.009, 0.063, 5.677], [9.867, 6.295, 9.811], [0.725, 9.852, 7.84], [7.961, 0.638, 10.417], [8.906, 9.647, 12.308], [3.978, 0.544, 7.464], [3.627, 3.347, 6.089], [0.464, 6.076, 13.054], [1.348, 0.722, 10.212], [5.976, 8.555, 7.401], [4.214, 4.76, 5.49], [7.401, 4.099, 7.6], [2.082, 5.737, 12.861], [0.092, 7.545, 12.501], [4.062, 2.145, 9.792], [8.953, 5.631, 11.02], [0.773, 5.974, 9.084], [8.539, 0.731, 11.966], [3.712, 4.489, 11.23], [1.159, 9.783, 9.436], [5.292, 5.308, 13.907], [4.566, 9.791, 5.326], [4.319, 6.324, 5.986], [9.985, 1.518, 11.95], [1.892, 6.016, 10.232], [6.851, 4.344, 22.226], [9.438, 2.59, 23.325], [4.188, 9.593, 23.317], [2.731, 4.244, 18.021], [9.44, 9.59, 23.322], [8.292, 0.844, 23.75], [5.442, 6.091, 21.742], [2.72, 6.092, 21.937], [1.604, 4.343, 22.229], [5.118, 6.128, 19.576], [3.756, 6.221, 17.725], [0.101, 2.689, 19.559], [9.438, 6.089, 23.324], [5.482, 4.346, 23.701], [8.918, 9.198, 18.623], [1.418, 4.36, 20.01], [0.232, 7.845, 23.691], [3.921, 7.776, 19.813], [3.829, 9.565, 18.124], [1.605, 7.844, 22.221], [4.085, 9.798, 14.77], [8.29, 4.343, 23.753], [4.09, 0.837, 19.868], [0.231, 4.339, 23.698], [6.865, 2.597, 18.287], [1.358, 0.906, 20.075], [2.576, 7.931, 18.214], [2.701, 0.827, 18.317], [3.96, 2.474, 17.948], [6.854, 7.838, 22.222], [4.103, 4.356, 19.592], [2.717, 2.595, 21.941], [6.608, 0.727, 20.035], [6.504, 5.934, 18.084], [9.004, 6.272, 18.51], [0.193, 2.585, 21.743], [5.23, 2.545, 19.576], [7.972, 6.089, 21.931], [6.534, 7.822, 19.994], [5.439, 2.601, 21.741], [6.855, 0.843, 22.223], [2.717, 9.594, 21.929], [0.037, 9.767, 19.63], [5.481, 0.845, 23.69], [7.792, 0.635, 18.252], [5.216, 9.546, 19.609], [8.291, 7.836, 23.75], [9.387, 1.068, 19.432], [7.967, 2.595, 21.936], [3.041, 7.847, 23.748], [8.594, 1.304, 16.557], [4.188, 2.595, 23.327], [1.05, 7.809, 19.966], [1.602, 0.843, 22.223], [1.307, 9.648, 18.172], [3.041, 0.842, 23.748], [1.169, 5.98, 17.886], [0.19, 9.594, 21.737], [5.482, 7.844, 23.694], [7.609, 7.767, 17.914], [7.818, 4.402, 18.649], [3.041, 4.346, 23.758], [4.19, 6.094, 23.327], [0.133, 5.936, 19.641], [5.44, 9.589, 21.734], [6.488, 9.572, 17.914], [0.233, 2.641, 15.412], [6.539, 4.364, 20.168], [0.197, 6.088, 21.744], [1.464, 2.559, 18.079], [0.231, 0.838, 23.697], [7.964, 9.59, 21.94], [2.862, 4.232, 16.021], [7.826, 6.484, 11.796], [2.104, 1.818, 12.726], [0.39, 6.02, 14.632], [6.359, 3.376, 13.943], [8.289, 3.846, 15.487], [4.697, 2.182, 14.43], [3.615, 6.153, 15.305], [9.318, 4.261, 20.029], [2.697, 8.362, 16.119], [3.074, 9.651, 15.741], [6.089, 7.059, 12.884], [9.514, 3.528, 17.651], [8.27, 7.286, 16.185], [9.674, 5.684, 16.249], [2.409, 2.292, 14.879], [2.572, 0.374, 16.171], [5.12, 0.716, 12.816], [5.113, 8.898, 14.508], [5.186, 7.65, 15.006]]}, "structure_after_r2SCAN": {"cell_angstrom": [10.5, 10.5, 29.0], "elements": "Si O Si O O Si Si O Si O O O O Si O Si O O O O Si O Si O O Si Si Si O O O O Si O O Si O O O Si O O O Si O Si O O O O O O O Si Si O O O O O O O Si Si Si O Si O O Si O O Hf Hf Hf Hf Hf O O O Hf Hf O Hf Hf O O O O O O Hf O O O O O O Hf Hf O Hf O O O O O O Hf O O O Hf O Hf O Hf Hf O O O O O Hf O Hf O O O O O Hf Hf O Hf Hf O O O O O O O O O O O O Y O O Y O O B Y O O Y Y O Y B O", "tags": "11110010100100000000010111100001010100101010001010110011000111111111001122212222211122112112121211111212111212122212112122121212122112212111212211111111111111111111", "positions_angstrom": [[7.024, 4.746, 9.047], [5.504, 2.45, 11.803], [0.978, 1.029, 11.653], [1.022, 10.032, 12.389], [0.617, 8.298, 5.734], [5.634, 7.336, 8.414], [4.729, 3.272, 10.652], [6.863, 6.361, 8.864], [10.4, 8.984, 11.84], [8.092, 10.269, 7.81], [0.619, 5.64, 5.869], [5.056, 8.071, 9.687], [3.835, 1.949, 5.243], [0.667, 4.243, 6.7], [4.625, 6.351, 7.588], [8.202, 0.136, 6.216], [4.425, 3.103, 7.485], [7.179, 9.641, 5.404], [0.771, 4.534, 8.298], [8.822, 2.155, 8.444], [4.677, 1.736, 8.323], [5.689, 4.151, 9.695], [8.435, 2.931, 7.077], [2.54, 8.875, 9.615], [10.187, 5.001, 11.98], [2.95, 5.752, 11.388], [8.936, 2.27, 15.649], [1.352, 7.004, 6.33], [7.817, 1.752, 6.093], [5.42, 7.312, 5.242], [9.778, 3.491, 6.377], [10.501, 8.992, 10.218], [3.579, 0.453, 5.886], [7.421, 1.126, 12.973], [2.006, 3.444, 6.267], [3.805, 8.545, 10.577], [9.753, 10.49, 5.735], [1.272, 7.04, 7.963], [3.66, 7.199, 11.527], [5.799, 8.831, 5.808], [4.152, 9.784, 11.47], [2.869, 7.014, 5.781], [6.038, 8.878, 13.837], [7.788, 0.97, 8.858], [6.238, 1.427, 8.647], [0.658, 9.84, 6.231], [8.206, 4.442, 10.127], [2.009, 0.063, 5.677], [9.873, 6.331, 9.746], [0.725, 9.852, 7.84], [7.899, 0.531, 10.4], [8.939, 9.546, 12.29], [3.978, 0.544, 7.464], [3.627, 3.347, 6.089], [0.54, 6.03, 12.902], [1.317, 0.727, 10.074], [5.976, 8.555, 7.401], [4.214, 4.76, 5.49], [7.401, 4.099, 7.6], [2.172, 5.701, 12.85], [0.251, 7.533, 12.417], [3.987, 2.133, 9.742], [9.032, 5.576, 10.938], [0.792, 5.961, 9.063], [8.522, 0.615, 11.914], [3.766, 4.391, 11.331], [1.182, 9.753, 9.384], [5.155, 5.154, 13.784], [4.566, 9.791, 5.326], [4.319, 6.324, 5.986], [9.901, 1.474, 11.802], [1.887, 5.85, 10.226], [6.293, 3.878, 21.559], [8.88, 2.124, 22.658], [3.63, 9.127, 22.65], [2.22, 3.825, 17.473], [8.882, 9.124, 22.655], [7.733, 0.378, 23.083], [4.884, 5.625, 21.074], [2.162, 5.627, 21.27], [1.046, 3.878, 21.562], [4.62, 5.695, 18.923], [3.234, 5.807, 17.225], [-0.438, 2.218, 18.915], [8.879, 5.623, 22.657], [4.924, 3.88, 23.034], [8.395, 8.691, 17.836], [0.851, 3.896, 19.403], [-0.327, 7.38, 23.024], [3.409, 7.352, 19.247], [3.316, 9.114, 17.545], [1.046, 7.378, 21.554], [3.918, 9.328, 14.605], [7.732, 3.878, 23.086], [3.584, 0.402, 19.25], [-0.327, 3.873, 23.031], [6.36, 2.13, 17.599], [0.807, 0.423, 19.429], [2.061, 7.497, 17.682], [2.178, 0.382, 17.737], [3.457, 2.022, 17.31], [6.295, 7.372, 21.555], [3.594, 3.904, 18.991], [2.159, 2.13, 21.274], [6.096, 0.294, 19.384], [5.971, 5.473, 17.346], [8.467, 5.815, 17.734], [-0.365, 2.12, 21.076], [4.729, 2.094, 18.898], [7.414, 5.623, 21.264], [6.025, 7.356, 19.263], [4.88, 2.136, 21.074], [6.296, 0.377, 21.556], [2.159, 9.128, 21.262], [-0.54, 9.271, 18.945], [4.922, 0.379, 23.022], [7.305, 0.199, 17.594], [4.73, 9.108, 18.957], [7.733, 7.37, 23.083], [8.852, 0.558, 18.842], [7.409, 2.129, 21.269], [2.483, 7.381, 23.081], [8.237, 0.833, 15.936], [3.63, 2.129, 22.66], [0.495, 7.329, 19.313], [1.044, 0.377, 21.556], [0.785, 9.182, 17.55], [2.483, 0.376, 23.081], [0.657, 5.437, 17.32], [-0.368, 9.128, 21.07], [4.924, 7.378, 23.027], [6.987, 7.31, 17.044], [7.31, 3.95, 17.936], [2.482, 3.881, 23.091], [3.631, 5.628, 22.66], [-0.467, 5.453, 18.998], [4.882, 9.123, 21.067], [5.992, 9.211, 17.273], [-0.174, 2.488, 14.924], [6.032, 3.923, 19.465], [-0.361, 5.623, 21.077], [0.994, 2.111, 17.494], [-0.327, 0.372, 23.03], [7.406, 9.125, 21.273], [2.521, 3.913, 15.521], [8.004, 6.396, 11.863], [1.97, 1.962, 12.458], [0.325, 5.927, 14.46], [5.975, 3.18, 13.801], [7.855, 3.49, 15.218], [4.463, 1.792, 14.291], [3.267, 5.828, 14.81], [8.748, 3.84, 19.406], [2.276, 7.918, 15.587], [2.723, 9.211, 15.324], [6.725, 6.804, 13.493], [9.093, 2.939, 17.214], [7.874, 6.766, 15.338], [9.43, 5.176, 15.678], [2.213, 1.95, 14.541], [2.125, -0.082, 15.633], [5.234, 0.328, 12.871], [5.019, 8.518, 14.682], [5.103, 7.34, 15.37]]}, "run_times": ["melt and quench of 2 cells with the learned potential PET-MAD, 64 runs (164 atoms): 1,966 to 5,581 s each on 4 vCPUs (AMD EPYC, Intel Xeon).", "r²SCAN relaxation, 127 runs (164 atoms): 121 to 955 s each on 16 vCPUs (AMD EPYC, Intel Xeon).", "HSE06 single point, 4 runs (164 atoms): 541 to 671 s each on 16 vCPUs (AMD EPYC)."]}